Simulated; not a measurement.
{"formula": "Ba3Rh4Zn4", "space_group": "I-43m", "property": "electric field gradients and quadrupole couplings", "method": {"name": "r²SCAN", "program": "dft", "known_error": "In our tests on 74 crystals, 83 quadrupole couplings of various elements lay typically 10% from the measured ones, and within 25% four times in five, though small ones can be far off."}, "notes": ["The gradients are for atoms at rest. Vzz is the tensor's principal value of largest size. A coupling is the size of eQVzz/h, for the isotope's tabulated quadrupole moment Q (Stone, IAEA, INDC(NDS)-0833, 2021)."], "caution": "Some of these results are doubtful; see the notes after them.", "values": {"sites": {"Ba": {"Vzz_1e21_V_per_m2": -10.7, "asymmetry": 0.0, "isotope": "137Ba", "quadrupole_coupling_size_MHz": 61.2, "highest_NQR_line_MHz": 30.6}, "Rh": {"Vzz_1e21_V_per_m2": -9.22, "asymmetry": 0.0}, "Zn": {"Vzz_1e21_V_per_m2": -8.62, "asymmetry": 0.0, "Vzz_axis": "along ⟨111⟩ (towards a neighbouring Rh)", "isotope": "67Zn", "quadrupole_coupling_size_MHz": 25.4, "highest_NQR_line_MHz": 7.63}}}, "structure": {"cell": {"a": 7.881}, "sites": [["Ba", "6b", 0, 0.5, 0.5], ["Rh", "8c", 0.1231, 0.1231, 0.1231], ["Zn", "8c", 0.3077, 0.3077, 0.3077]], "relaxed_in": "r²SCAN", "starting_structure": "a calculated one from the Open Quantum Materials Database"}, "ground_state": {"method": "r²SCAN", "program": "dft", "energy_above_hull_meV_per_atom": 0, "magnetic_order": "none"}, "notes_on_the_results": {"notes": ["Among the atoms of Zn, Vzz lies along 4 different directions.", "At Ba and Rh, a coarser mesh of k-points may change the gradient by up to a quarter, or by 0.04 × 10²¹ V/m² where it is small.", "The remaining notes are on the crystal's structure and ground state.", "The ground state's bands, in r²SCAN, touch or overlap only slightly, and that functional can close a real gap."]}, "run_times": {"this_property": ["r²SCAN single point with electric field gradients, 2 runs (11 atoms): 23 s (8×8×8 k-mesh) and 37 s (10×10×10 k-mesh) on 4 vCPUs (AMD EPYC)."]}}